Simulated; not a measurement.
{"material": "amorphous SiO₂/largely crystalline HfO₂ with an oxide layer of 50% Gd and 50% Ho", "family": "dipole layers between amorphous silica and largely crystalline hafnia", "design": {"dopant": "Ho", "codopant": "Gd", "share": 50}, "added_cations_1e14_per_cm2": {"Gd": 3.63, "Ho": 3.63}, "method": "Learned potentials made this structure. NEP89 quenched the two films, and PET-MAD relaxed them, and then, with every mass set to 25 u, melted the middle of the stack at 5000 K, held it at 3200 K for 4.5 ps, cooled it to 1400 K in 9 ps and then to 100 K, and relaxed it. r²SCAN in VASP at 420 eV (PAW, Γ point, dipole correction) then relaxed it for up to 12 steps, towards 0.12 eV/Å. Atoms tagged 0 stayed where the potentials put them, and those tagged 2 moved as one body. A threshold shift is the vacuum step of a blank, which is the same stack with a layer of HfO₂, less this stack's. The learned potential is poor for open 4f shells, so it melted Y in place of Gd, and only the DFT relaxation tells the two apart. There Gd is trivalent, with its 4f electrons held in the core, so their levels are left out of the gap. The learned potential is poor for open 4f shells, so it melted Y in place of Ho, and only the DFT relaxation tells the two apart. There Ho is trivalent, with its 4f electrons held in the core, so their levels are left out of the gap. Our DFT code has no PAW file of Eu, Gd or Yb with 4f in the core, so VASP calculated these cells. The undoped ones are our DFT code's.", "check_against_measurements": {"summary": "This method missed its check against measured shifts twice. At first, against the stack with no layer, only three of La, Al, Y, Mg and Sc had the right sign, where four were asked. The blank was brought in after that, and Ti, Ta, Sr and three lanthanides were tried, the last with Y standing in for them in the melt. Differences between layers were then 0.32 V off (root mean square), where 0.25 was allowed and predicting no change gives 0.44. Against the blank, ten of the 11 shifts were too negative, and two of the three measured as positive weren't reproduced. The most negative shift was about twice the largest reported for it, and for the four new elements with negative measured shifts, differences were no better than predicting none. So the check supports a large change's direction, and not its size. Most measured doses are unknown, and two values are inferred from abstracts. The other elements, and the gap, thickness and energy, are unchecked.", "properties": {"threshold shift": {"bar": "missed, with differences between layers 0.32 V off, where 0.25 was allowed and predicting no change gives 0.44, and two of three measured positive shifts not reproduced", "least_change_taken_as_resolved": "0.75 V"}}}, "limits": "There is no silicon channel, gate metal or fixed charge, and the layer was put at the interface by hand. The potentials have no explicit long-range electrostatics. PET-MAD's energies favour large dipoles more than r²SCAN's do, so it probably exaggerates differences between layers. The slab's free faces can set its gap. The melt's height is fixed by an assumed volume for each oxide, which the added thickness mostly repeats.", "caution": "Some of these results are doubtful; see the notes after them.", "zero_of_the_shifts": "The blank only adds HfO₂ to HfO₂, which should shift nothing, yet its vacuum step lies 0.26 ± 0.05 V from that of the stack with no layer, for an unknown cause. So the zero of these shifts is unsure by about that much, and those from the blank were mostly more negative than the measured ones.", "cells": 127, "threshold_shift_V": {"mean": -0.358, "standard_error": 0.07}, "added_thickness_angstrom": {"mean": 2.576, "standard_error": 0.023}, "slab_gap_r2SCAN_plus_HSE06_opening_eV": {"mean": 5.05, "standard_error": 0.059}, "energy_per_cation_from_crystalline_oxide_eV": {"mean": -0.054, "standard_error": 0.033}, "single_cells_shifts_V": [-0.22, 0.25, -0.3, 0.66, -0.35, -0.26, 0.8, -1.27, 0.14, 0.2, -1.62, -0.61, -1.61, 0.31, -0.57, 0.12, -0.12, -1.23, 0.26, 1.08, -0.65, -0.83, 0.36, 1.16, -1.24, 0.24, -0.74, -0.12, -0.55, 0.61, 0.32, -0.84, 0.23, 0.25, -1.85, -0.16, -0.94, -0.54, -1.87, -0.35, -0.84, -1.18, -0.74, -0.31, 0.73, -0.68, 1.49, -0.65, -1.61, -2.0, -0.09, -0.46, 0.05, -1.2, 0.23, -1.43, -0.11, 0.37, -0.95, 0.45, -0.16, -0.06, -0.91, -0.81, -0.58, 0.49, -0.29, 0.22, 0.36, 0.03, 0.59, 2.1, -0.21, -0.27, -0.57, 0.5, -0.69, -0.15, 0.27, -0.11, -0.42, -0.66, -0.26, -0.32, -0.68, -0.97, -0.75, -0.7, -1.56, -1.45, -0.12, 1.58, -0.81, -1.45, -0.44, -0.79, -0.24, -0.94, -1.06, -0.55, -0.78, 0.59, -0.94, 1.78, -1.55, -0.74, -0.55, 0.08, -1.8, -1.66, -1.1, -0.22, -0.93, -0.44, -1.64, 0.58, -1.06, 0.09, -0.14, -1.66, -0.3, 0.76, -0.25, -0.67, -0.04, 1.03, -0.27], "report": "Means over 127 cells, each ± its standard error. Learned potentials melted, quenched and relaxed them, and r²SCAN relaxed their middles further.\nLeft out: 1 because the gap was under 0.2 eV.\nThreshold shift from the blank: −0.36 ± 0.07 V. Single cells scatter by 0.79 V, with quartiles of −0.84, −0.32 and +0.17 V.\nThat is a dipole of −0.13 ± 0.03 D for each added cation, counted positive where the hafnia's side is positive.\nFrom the stack with no layer, the shift would be −0.10 ± 0.07 V. The check against measurements didn't settle which zero is better.\nFormal ionic charges on the same atoms, with no electronic screening, would give −0.17 ± 0.30 V from the blank.\nMeasured with Gd alone, in other stacks: about −0.35 V from a cap of unknown dose, though +0.11 V without the gate's silicon overlayer (Caraveo-Frescas et al., Applied Physics Letters, 2012).\nNo measured shift was compared for Ho.\nGd: effective coordination number 5.2, with Gd–O bonds of 2.29 Å. Of its oxygens, 46% also bind Si and 55% Hf. Its depths have a standard deviation of 1.9 Å.\nHo: effective coordination number 5.1, with Ho–O bonds of 2.24 Å. Of its oxygens, 45% also bind Si and 56% Hf. Its depths have a standard deviation of 2.0 Å.\nAgainst the stack with no layer, Si–O–Si bridges change by −2.8 ± 0.2 a cell, and oxygens on just one Si by +5.7 ± 0.3. Against the blank, whose HfO₂ itself opens about two bridges, they change by −0.8 ± 0.2 and +1.6 ± 0.3.\nThickness added to the stack with no layer: +2.58 ± 0.02 Å. The melt was held 2.72 Å taller, by an assumed 37.5 Å³ for each added cation with its oxygen, so this thickness mostly repeats an input.\nGap of the whole slab: 5.05 ± 0.06 eV, against 5.09 in the blank. It is r²SCAN's mean of 3.96 eV, plus the 1.09 eV that HSE06 adds in 4 of the cells.\nIn r²SCAN the highest filled state lies 92% on O, with 20% in the two unmelted outer layers. In r²SCAN the lowest empty state lies 61% on Hf, 21% on O, 7% on Gd, 5% on Ho, with 60% in the two unmelted outer layers. A state's shares are of its weight inside VASP's PAW spheres, and another division would give other shares.\nEnergy to take in a cation from Gd₂O₃ (space group 206, relaxed in r²SCAN in VASP) and Ho₂O₃ (space group 206, relaxed in r²SCAN in VASP): −0.05 ± 0.03 eV. It includes what the fast quench leaves in the glass.\nThe learned potential is poor for open 4f shells, so it melted Y in place of Gd, and only the DFT relaxation tells the two apart. There Gd is trivalent, with its 4f electrons held in the core, so their levels are left out of the gap.\nThe learned potential is poor for open 4f shells, so it melted Y in place of Ho, and only the DFT relaxation tells the two apart. The undoped ones are our DFT code's.\nr²SCAN's root mean square force on the melted atoms was 0.29 eV/Å before it relaxed them. The largest force left in a cell has a median of 0.20 eV/Å, and is at most 1.04.", "notes_on_the_results": {"known_limit": "Where our DFT code holds a lanthanide's 4f shell in the core, it uses pslibrary's PAW files with an added f projector. That projector was set by agreement with VASP, so a repeat in VASP isn't wholly independent. "}, "run_times": ["melt and quench of 2 cells with the learned potential PET-MAD, 64 runs (164 atoms): 2,110 to 5,670 s each on 4 vCPUs (AMD EPYC, Intel Xeon).", "r²SCAN relaxation in VASP, 128 runs (164 atoms): 1,532 to 10,243 s each on 16 vCPUs (AMD EPYC, Intel Xeon).", "HSE06 single point in VASP, 4 runs (164 atoms): 1,679 to 2,540 s each on 16 vCPUs (AMD EPYC, Intel Xeon)."]}